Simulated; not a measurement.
{"formula": "BiGaSe3", "space_group": "Ama2", "property": "orbital make-up of the electronic states", "method": {"name": "r²SCAN+rVV10, with Löwdin's projections of the states", "program": "our DFT code", "known_error": "In our tests on 61 crystals, our DFT code and VASP agreed within 0.05 eV on a centre and 1 point on a share nine times in ten, but another choice of orbitals often changes a share by 10 to 60% of itself, and typically moves a centre by 0.1 eV, or by 0.3 for an early metal's d and 0.7 for a metal's p."}, "notes": ["Our DFT code projects the states on free atoms' orbitals, made orthogonal by Löwdin's method, and our own script averages over energy, so counts and shares are approximate.", "A shell's centre is the mean energy of the middle 80% of its filled states, over all its element's atoms, and its marks are the means around their 10% and 90% points. Its count includes its share of the bonds, so a formally empty shell has one too.", "Energies are from the valence-band top, and states are counted down to −17 eV. A shell may have gaps between its marks, so its centre is a mean and needn't be a level. Weight in a distant band can pull a mark far out, and the centre too.", "The shares of the highest filled and the lowest empty state are means over any states that are degenerate with them. Those within 0.3 eV can differ, since a flatter band nearby can outweigh that state.", "The rest of the states lies in shells that aren't named, such as most elements' outer s, or in no orbital, as between the atoms.", "These states are calculated without spin–orbit coupling, which would split Bi 6p and Se 4p.", "The remaining notes are on the crystal's structure and ground state.", "Without spin–orbit coupling, the gap in r²SCAN+rVV10 of a compound of Pb, Bi or Po can be far wider than the real one, as it is in PbTe and Bi₂Te₃.", "With spin–orbit coupling a gap in r²SCAN+rVV10 is usually too narrow, so it needn't be nearer the real one than the gap without."], "values": {"filled_shells": {"Bi 6s": {"electrons_per_atom": 2.0, "centre_eV": -10.01, "lower_mark_eV": -13.5, "upper_mark_eV": -3.3}, "Bi 6p": {"electrons_per_atom": 2.3, "centre_eV": null, "lower_mark_eV": null, "upper_mark_eV": -1.7}, "Ga 4s": {"electrons_per_atom": 1.1, "centre_eV": -7.05, "lower_mark_eV": -13.4, "upper_mark_eV": -4.6}, "Ga 4p": {"electrons_per_atom": 1.7, "centre_eV": null, "lower_mark_eV": null, "upper_mark_eV": -1.6}, "Se 4p": {"electrons_per_atom": 4.5, "centre_eV": -2.19, "lower_mark_eV": -5.1, "upper_mark_eV": -0.6}}, "shares_within_0.3_eV_of_the_valence_band_top_percent": {"Se 4p": 86, "Bi 6s": 10, "Ga 4p": 1, "Bi 6p": 1, "the rest": 2}, "shares_within_0.3_eV_of_the_conduction_band_bottom_percent": {"Bi 6p": 32, "Se 4p": 27, "Ga 4s": 17, "Ga 4p": 10, "the rest": 13}, "shares_of_the_highest_filled_state_percent": {"Se 4p": 87, "Bi 6s": 11, "Ga 4p": 1, "the rest": 1}, "shares_of_the_lowest_empty_state_percent": {"Ga 4s": 22, "Bi 6p": 21, "Se 4p": 18, "Ga 4p": 17, "the rest": 22}}, "structure": {"cell": {"a": 4.016, "b": 22.262, "c": 6.473}, "sites": [["Bi", "4b", 0.25, 0.162, 0], ["Ga", "4b", 0.25, 0.3841, 0.0516], ["Se", "4b", 0.25, 0.0681, 0.7096], ["Se", "4b", 0.25, 0.2865, 0.2119], ["Se", "4b", 0.25, 0.4114, 0.6987]], "relaxed_in": "r²SCAN+rVV10", "starting_structure": "a calculated one from the Alexandria database"}, "ground_state": {"method": "r²SCAN+rVV10", "program": "our DFT code", "energy_above_hull_meV_per_atom": 35, "magnetic_order": "none"}, "notes_on_the_results": {"notes": ["Part of Bi 6p lies far down, among the s bands, which pull its lower mark down to −10.3 eV, and can pull its centre too, which comes out at −3.67 eV, so neither is given as a value.", "Part of Ga 4p lies far down, among the s bands, which pull its lower mark down to −13.1 eV, and can pull its centre too, which comes out at −5.67 eV, so neither is given as a value."]}, "run_times": {"this_property": ["Our DFT code, r²SCAN+rVV10 single point with density of states (10 atoms, 96 k-points, 1,134-point k-mesh for the density of states): 61 s on 16 vCPUs (AMD EPYC)."]}}